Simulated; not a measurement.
{"formula": "La3Rh9Sn3Si2", "space_group": "P-62m", "property": "optical response and colour of a metal", "method": {"name": "r²SCAN", "program": "dft", "known_error": "In our tests on 21 metals, its reflectance near 633 nm missed the measured one by 4 percentage points in the median, but by 19 to 28 in copper, TiN and AuAl₂, and in an earlier test by 38 in VN."}, "notes": ["The spectrum is that of independent particles, without local fields or spin–orbit coupling. The free electrons' damping isn't calculated, but taken as 0.1 eV. The transitions between bands are smeared by 0.1 eV, and their lifetimes, which would smooth peaks and dips, are left out.", "A reflectance is a flat surface's at normal incidence, and the colour is that of its mirror reflection in daylight. They and ε are means over polarisations. The film is free-standing and has that mean ε, and the sunlight is AM1.5G. The sphere is far smaller than the wavelength, and a value for a range is a mean over photon energy.", "r²SCAN misplaces the f levels of La, so the transitions from or to them are unreliable.", "The lowest plasmon is taken as the first energy at which ε₁ rises through zero with an ε₂ under 2, or under 5 if that zero is sharp. The strongest peak of energy loss can lie far higher. Over 8 eV ε₁ often grazes zero, so the plasmon can be many eV wide, and another zero could have counted. Its energy hasn't been tested against measurement."], "structure": {"cell": {"a": 9.983, "c": 3.514}, "sites": [["La", "3f", 0.3954, 0, 0], ["Rh", "3g", 0.1581, 0, 0.5], ["Rh", "6k", 0.1868, 0.7022, 0.5], ["Sn", "3f", 0.7576, 0, 0], ["Si", "2c", "1/3", "2/3", 0]], "relaxed_in": "r²SCAN", "starting_structure": "a guess, made by putting other elements into another crystal's structure, and relaxing or resizing it with learned potentials"}, "values": {"unscreened_plasma_energy_of_free_electrons_eV": 2.6, "least_unscreened_plasma_energy_over_polarisations_eV": 1.62, "polarisation_of_plasmon_and_onset": "along c", "lowest_plasmon_eV": 13.18, "interband_onset_eV": null, "reflectance_percent": {"450 nm": 45, "550 nm": 50, "633 nm": 52, "650 nm": 53}, "permittivity_at_633_nm": {"ε1": 0.83, "ε2": 19}, "interband_ε2": {"0.5 eV": 49, "0.75 eV": 36, "1 eV": 42, "1.25 eV": 35, "1.5 eV": 24, "2 eV": 17, "3 eV": 13, "5 eV": 12}, "colour_CIELAB": {"L*": 76, "a*": -1, "b*": 4, "C*": 4}, "sunlight_absorbed_by_an_opaque_piece_percent": 46, "daylight_through_a_10_nm_film_percent": 25, "width_of_hyperbolic_range_eV": 0.0, "absorption_of_a_small_sphere_in_water_um2_per_um3": {"400 to 700 nm": 15, "700 to 1350 nm": 4.8}, "mean_interband_ε2_from_800_to_2500_nm": 36}, "ground_state": {"method": "r²SCAN", "program": "dft", "energy_above_hull_meV_per_atom": 20, "magnetic_order": "none"}, "notes_on_the_results": {"notes": ["The free electrons' plasma energy is 2.60 eV (1.6 across c and 3.9 along c). The plasmon is given for light polarised along c, where the crystal conducts best. That polarisation's ε₁ first rises through zero at 0.72 eV, but with an ε₂ of 25 that is too damped to count as a plasmon. The lowest zero that is sharp, or has little loss, is the plasmon at 13.18 eV.", "For light polarised along c, the ε₂ of the transitions between bands is already over 1 at 0.3 eV, the lowest energy that is looked at, so no onset is given. A clear window, in which it stays under 1 just above the plasmon, is looked for only where the plasmon lies under 5 eV.", "At 633 nm, by axis, ε is 3.2 + 18i across c and −4.0 + 20i along c. Depending on the polarisation, it reflects 49% across c and 58% along c, a contrast of 9 points.", "The absorption of a small sphere of it in water has no strong, clear peak between 0.5 and 5 eV, but rises to 45 μm² per μm³ by 5 eV. The sphere's plasmon needs ε₁ near −3.5 and a small ε₂.", "From 0.3 eV, the lowest energy that is looked at, to 0.71 eV, ε₁ is negative for one polarisation and positive for another, and that is the widest of several such stretches. But to count as hyperbolic it has to be larger in size than ε₂ in both, and no such range is 0.05 eV wide. Within that stretch it comes nearest at 0.30 eV, where ε is 38 + 85i across c and −83 + 97i along c."]}, "run_times": {"this_property": ["r²SCAN single point with independent-particle optics (17 atoms, 300 k-points, 292 bands, k·p interpolation between the k-points): 5.1 min on 4 vCPUs (AMD EPYC)."]}}